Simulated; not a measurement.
{"series": "Responses to fields and strains: Wurtzites with 8 La on cation sites, in a cell of 48 formula units, as a film at +1% strain", "what_changes": "the host", "about": "These values are gathered from the members' own records, and the series may have further members that aren't given here. A pair of members is compared in the methods that have both. The methods disagree on it if two put it in opposite orders, each by more than any stated margin, and it's otherwise too close to tell if one is within that margin. Signs are counted likewise. A percentage is null where the mean size is within the margin. Agreement between methods doesn't show that they're right.", "quantities": [{"quantity": "the wurtzite phase's static permittivity along c", "methods_and_checks": [{"for": ["AlN", "Al0.75Sc0.25N", "Al0.67Sc0.33N"], "about": "DFT, for one domain at 0 K, from structures that the learned potential PET-MAD proposed. Each functional has its own relaxations. Against measurements, the static permittivity of stress-free cells in r²SCAN+rVV10 had errors of −35 to +15% (9 values) in AlN and its alloys."}, {"for": ["GaN"], "about": "DFT, for one domain at 0 K, from structures that the learned potential PET-MAD proposed. Each functional has its own relaxations. Against measurements, the static permittivity of stress-free cells in r²SCAN+rVV10 had errors of +0 to +1% (2 values) in GaN."}], "members": [{"member": "AlN", "r²SCAN+rVV10": 13.24, "r²SCAN": 13.32, "PBEsol": 14.19, "LDA": 13.86}, {"member": "GaN", "r²SCAN+rVV10": 14.57, "r²SCAN": 14.73, "PBEsol": 15.62, "LDA": 15.06}, {"member": "Al0.75Sc0.25N", "r²SCAN+rVV10": 16.5, "r²SCAN": 16.68, "PBEsol": 17.58, "LDA": 17.26}, {"member": "Al0.67Sc0.33N", "r²SCAN+rVV10": 17.2, "r²SCAN": 17.33, "PBEsol": 18.4, "LDA": 18.04}], "agreement": {"margin": 0.05, "all methods": {"on_each_member's_sign": {"agree": 4, "disagree": 0}, "on_each_pair's_order": {"agree": 6, "disagree": 0}}, "r²SCAN against r²SCAN+rVV10": {"on_each_member's_sign": {"agree": 4, "disagree": 0}, "on_each_pair's_order": {"agree": 6, "disagree": 0}, "mean_difference": 0.137, "mean_absolute_difference_as_percent_of_the_mean_size": 0.9, "mean_absolute_difference_in_changes_between_members_as_percent_of_their_mean_size": 2.4}, "PBEsol against r²SCAN+rVV10": {"on_each_member's_sign": {"agree": 4, "disagree": 0}, "on_each_pair's_order": {"agree": 6, "disagree": 0}, "mean_difference": 1.07, "mean_absolute_difference_as_percent_of_the_mean_size": 7.0, "mean_absolute_difference_in_changes_between_members_as_percent_of_their_mean_size": 5.6}, "LDA against r²SCAN+rVV10": {"on_each_member's_sign": {"agree": 4, "disagree": 0}, "on_each_pair's_order": {"agree": 6, "disagree": 0}, "mean_difference": 0.678, "mean_absolute_difference_as_percent_of_the_mean_size": 4.4, "mean_absolute_difference_in_changes_between_members_as_percent_of_their_mean_size": 8.6}}}, {"quantity": "the wurtzite phase's e33, in C/m²", "methods_and_checks": [{"for": ["AlN", "Al0.75Sc0.25N", "Al0.67Sc0.33N"], "about": "DFT, for one domain at 0 K, from structures that the learned potential PET-MAD proposed. Each functional has its own relaxations. Against measurements, the constants e of stress-free cells in r²SCAN+rVV10 had errors of −13 to +24% (14 values) in AlN and its alloys."}, {"for": ["GaN"], "about": "DFT, for one domain at 0 K, from structures that the learned potential PET-MAD proposed. Each functional has its own relaxations. This quantity wasn't checked against measurements in GaN."}], "members": [{"member": "AlN", "r²SCAN+rVV10": 1.33, "r²SCAN": 1.27, "PBEsol": 1.49, "LDA": 1.55}, {"member": "GaN", "r²SCAN+rVV10": 1.04, "r²SCAN": 0.98, "PBEsol": 1.11, "LDA": 1.17}, {"member": "Al0.75Sc0.25N", "r²SCAN+rVV10": 2.25, "r²SCAN": 2.18, "PBEsol": 2.45, "LDA": 2.57}, {"member": "Al0.67Sc0.33N", "r²SCAN+rVV10": 2.28, "r²SCAN": 2.2, "PBEsol": 2.47, "LDA": 2.56}], "agreement": {"margin": 0.015, "all methods": {"on_each_member's_sign": {"agree": 4, "disagree": 0}, "on_each_pair's_order": {"agree": 5, "disagree": 0, "too_close_to_tell": 1}}, "r²SCAN against r²SCAN+rVV10": {"on_each_member's_sign": {"agree": 4, "disagree": 0}, "on_each_pair's_order": {"agree": 6, "disagree": 0}, "mean_difference": -0.0675, "mean_absolute_difference_as_percent_of_the_mean_size": 3.9, "mean_absolute_difference_in_changes_between_members_as_percent_of_their_mean_size": 1.5}, "PBEsol against r²SCAN+rVV10": {"on_each_member's_sign": {"agree": 4, "disagree": 0}, "on_each_pair's_order": {"agree": 6, "disagree": 0}, "mean_difference": 0.155, "mean_absolute_difference_as_percent_of_the_mean_size": 9.0, "mean_absolute_difference_in_changes_between_members_as_percent_of_their_mean_size": 9.1}, "LDA against r²SCAN+rVV10": {"on_each_member's_sign": {"agree": 4, "disagree": 0}, "on_each_pair's_order": {"agree": 5, "disagree": 0, "too_close_to_tell": 1}, "mean_difference": 0.237, "mean_absolute_difference_as_percent_of_the_mean_size": 13.8, "mean_absolute_difference_in_changes_between_members_as_percent_of_their_mean_size": 13.6}}}, {"quantity": "the wurtzite phase's d33 with its plane clamped, in pm/V", "methods_and_checks": [{"for": ["AlN", "Al0.75Sc0.25N", "Al0.67Sc0.33N"], "about": "DFT, for one domain at 0 K, from structures that the learned potential PET-MAD proposed. Each functional has its own relaxations. Against measurements, the constants d of stress-free cells in r²SCAN+rVV10 had errors of −22 to +28% (9 values) in AlN and its alloys."}, {"for": ["GaN"], "about": "DFT, for one domain at 0 K, from structures that the learned potential PET-MAD proposed. Each functional has its own relaxations. This quantity wasn't checked against measurements in GaN."}], "members": [{"member": "AlN", "r²SCAN+rVV10": 4.51, "r²SCAN": 4.34, "PBEsol": 5.55, "LDA": 5.46}, {"member": "GaN", "r²SCAN+rVV10": 3.73, "r²SCAN": 3.55, "PBEsol": 4.27, "LDA": 4.2}, {"member": "Al0.75Sc0.25N", "r²SCAN+rVV10": 11.23, "r²SCAN": 10.92, "PBEsol": 13.69, "LDA": 13.91}, {"member": "Al0.67Sc0.33N", "r²SCAN+rVV10": 12.12, "r²SCAN": 11.63, "PBEsol": 14.57, "LDA": 14.61}], "agreement": {"margin": 0.05, "all methods": {"on_each_member's_sign": {"agree": 4, "disagree": 0}, "on_each_pair's_order": {"agree": 6, "disagree": 0}}, "r²SCAN against r²SCAN+rVV10": {"on_each_member's_sign": {"agree": 4, "disagree": 0}, "on_each_pair's_order": {"agree": 6, "disagree": 0}, "mean_difference": -0.287, "mean_absolute_difference_as_percent_of_the_mean_size": 3.6, "mean_absolute_difference_in_changes_between_members_as_percent_of_their_mean_size": 3.4}, "PBEsol against r²SCAN+rVV10": {"on_each_member's_sign": {"agree": 4, "disagree": 0}, "on_each_pair's_order": {"agree": 6, "disagree": 0}, "mean_difference": 1.62, "mean_absolute_difference_as_percent_of_the_mean_size": 20.5, "mean_absolute_difference_in_changes_between_members_as_percent_of_their_mean_size": 22.5}, "LDA against r²SCAN+rVV10": {"on_each_member's_sign": {"agree": 4, "disagree": 0}, "on_each_pair's_order": {"agree": 6, "disagree": 0}, "mean_difference": 1.65, "mean_absolute_difference_as_percent_of_the_mean_size": 20.9, "mean_absolute_difference_in_changes_between_members_as_percent_of_their_mean_size": 25.6}}}, {"quantity": "the wurtzite phase's thickness coupling kt², in %", "methods_and_checks": [{"for": ["AlN", "Al0.75Sc0.25N", "Al0.67Sc0.33N"], "about": "DFT, for one domain at 0 K, from structures that the learned potential PET-MAD proposed. Each functional has its own relaxations. Against measurements, the coupling of stress-free cells in r²SCAN+rVV10 had errors of −4 to +94% (7 values) in AlN and its alloys."}, {"for": ["GaN"], "about": "DFT, for one domain at 0 K, from structures that the learned potential PET-MAD proposed. Each functional has its own relaxations. This quantity wasn't checked against measurements in GaN."}], "members": [{"member": "AlN", "r²SCAN+rVV10": 4.9, "r²SCAN": 4.5, "PBEsol": 6.2, "LDA": 6.4}, {"member": "GaN", "r²SCAN+rVV10": 2.9, "r²SCAN": 2.6, "PBEsol": 3.3, "LDA": 3.5}, {"member": "Al0.75Sc0.25N", "r²SCAN+rVV10": 14.7, "r²SCAN": 13.9, "PBEsol": 17.7, "LDA": 19.0}, {"member": "Al0.67Sc0.33N", "r²SCAN+rVV10": 15.4, "r²SCAN": 14.3, "PBEsol": 18.1, "LDA": 19.0}], "agreement": {"margin": 0.15, "all methods": {"on_each_member's_sign": {"agree": 4, "disagree": 0}, "on_each_pair's_order": {"agree": 5, "disagree": 0, "too_close_to_tell": 1}}, "r²SCAN against r²SCAN+rVV10": {"on_each_member's_sign": {"agree": 4, "disagree": 0}, "on_each_pair's_order": {"agree": 6, "disagree": 0}, "mean_difference": -0.65, "mean_absolute_difference_as_percent_of_the_mean_size": 6.9, "mean_absolute_difference_in_changes_between_members_as_percent_of_their_mean_size": 5.9}, "PBEsol against r²SCAN+rVV10": {"on_each_member's_sign": {"agree": 4, "disagree": 0}, "on_each_pair's_order": {"agree": 6, "disagree": 0}, "mean_difference": 1.85, "mean_absolute_difference_as_percent_of_the_mean_size": 19.5, "mean_absolute_difference_in_changes_between_members_as_percent_of_their_mean_size": 19.5}, "LDA against r²SCAN+rVV10": {"on_each_member's_sign": {"agree": 4, "disagree": 0}, "on_each_pair's_order": {"agree": 5, "disagree": 0, "too_close_to_tell": 1}, "mean_difference": 2.5, "mean_absolute_difference_as_percent_of_the_mean_size": 26.4, "mean_absolute_difference_in_changes_between_members_as_percent_of_their_mean_size": 27.9}}}, {"quantity": "the wurtzite phase's C33, in GPa", "methods_and_checks": [{"for": ["AlN", "Al0.75Sc0.25N", "Al0.67Sc0.33N"], "about": "DFT, for one domain at 0 K, from structures that the learned potential PET-MAD proposed. Each functional has its own relaxations. Against measurements, the stiffness of stress-free cells in r²SCAN+rVV10 had errors of −16 to +14% (19 values) in AlN and its alloys."}, {"for": ["GaN"], "about": "DFT, for one domain at 0 K, from structures that the learned potential PET-MAD proposed. Each functional has its own relaxations. Against measurements, the stiffness of stress-free cells in r²SCAN+rVV10 had errors of −2 to +5% (5 values) in GaN."}], "members": [{"member": "AlN", "r²SCAN+rVV10": 295.0, "r²SCAN": 293.0, "PBEsol": 269.0, "LDA": 283.0}, {"member": "GaN", "r²SCAN+rVV10": 279.0, "r²SCAN": 275.0, "PBEsol": 260.0, "LDA": 278.0}, {"member": "Al0.75Sc0.25N", "r²SCAN+rVV10": 200.0, "r²SCAN": 200.0, "PBEsol": 179.0, "LDA": 185.0}, {"member": "Al0.67Sc0.33N", "r²SCAN+rVV10": 188.0, "r²SCAN": 189.0, "PBEsol": 169.0, "LDA": 175.0}], "agreement": {"margin": 1.5, "all methods": {"on_each_member's_sign": {"agree": 4, "disagree": 0}, "on_each_pair's_order": {"agree": 6, "disagree": 0}}, "r²SCAN against r²SCAN+rVV10": {"on_each_member's_sign": {"agree": 4, "disagree": 0}, "on_each_pair's_order": {"agree": 6, "disagree": 0}, "mean_difference": -1.25, "mean_absolute_difference_as_percent_of_the_mean_size": 0.7, "mean_absolute_difference_in_changes_between_members_as_percent_of_their_mean_size": 4.2}, "PBEsol against r²SCAN+rVV10": {"on_each_member's_sign": {"agree": 4, "disagree": 0}, "on_each_pair's_order": {"agree": 6, "disagree": 0}, "mean_difference": -21.2, "mean_absolute_difference_as_percent_of_the_mean_size": 8.8, "mean_absolute_difference_in_changes_between_members_as_percent_of_their_mean_size": 5.8}, "LDA against r²SCAN+rVV10": {"on_each_member's_sign": {"agree": 4, "disagree": 0}, "on_each_pair's_order": {"agree": 6, "disagree": 0}, "mean_difference": -10.2, "mean_absolute_difference_as_percent_of_the_mean_size": 4.3, "mean_absolute_difference_in_changes_between_members_as_percent_of_their_mean_size": 10.8}}}]}